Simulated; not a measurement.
{"formula": "Mn3ZnC", "space_group": "Pm-3m", "property": "magnetic moments under pressure", "method": {"name": "r²SCAN, from cells of slightly less and more volume with the shape and atoms relaxed, at 0 K", "program": "dft", "known_error": "In our tests of r²SCAN on three strongly magnetic metals, the net moment's fall with pressure was within 12% of the measured one in two of them, but three times too small in YFe₂, and in 29 crystals whose d ln m/d ln V was 1 or more, another meta-GGA found no magnetic order in half, and typically differed by a factor of two in the rest."}, "notes": ["r²SCAN can give V, Cr or Mn moments that are too large, or that the real metal lacks, and may then make it far too soft. In one test, on ten metals in which a third or more of the atoms were of those elements and had at least 1 μB, three bulk moduli were 24 to 43% below the measured ones, and the rest within 18%.", "The remaining notes are on the crystal's structure and ground state.", "A non-collinear magnetic order, of which none was calculated, may be lower.", "r²SCAN can give a metal moments that are too large, or that the real one lacks, and can choose the wrong order.", "r²SCAN's large moments on Mn made several metals' volumes over 5% too large in our tests."], "caution": "The crystal's structure or ground state is in some doubt; see the notes after the results.", "values": {"log_moment_slope_with_log_volume": 0.75, "hydrostatic_bulk_modulus_GPa": 119}, "structure": {"cell": {"a": 3.97}, "sites": [["Mn", "3c", 0, 0.5, 0.5], ["Zn", "1a", 0, 0, 0], ["C", "1b", 0.5, 0.5, 0.5]], "relaxed_in": "r²SCAN", "starting_structure": "a calculated one from the Materials Project"}, "ground_state": {"method": "r²SCAN", "program": "dft", "energy_above_hull_meV_per_atom": 0, "magnetic_order": "ferromagnetic", "kind_of_order_is_decided_in_this_method": false}, "notes_on_the_results": {"notes": ["With 2% less and more volume (steps of 0.02 in ln V), and the shape and atoms relaxed, in the same magnetic order, the pressure changes by +2.57 and −2.20 GPa, which is a bulk modulus of 119 GPa.", "The integral of the spin density's size, which is 2.25 μB per atom, changes by −1.43% when squeezed and by +1.55% when stretched, so d ln m/d ln V is 0.75. The net moment changes by −0.128 and +0.151 μB per formula unit.", "The remaining notes are on the crystal's structure and ground state.", "The magnetic order is undecided, since the lowest states are too close to rank with confidence."]}, "run_times": {"this_property": ["r²SCAN relaxation in a fixed cell, 3 runs (5 atoms, 1,372 k-points, spin-polarised, 1 step): 16 to 26 s each on 4 vCPUs, summing to 68 s."]}}